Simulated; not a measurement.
{"formula": "KAg3Mn(CN)6", "space_group": "P312", "property": "magnetocrystalline anisotropy and orbital moments", "method": {"name": "r²SCAN with spin–orbit coupling, in the projected form, by second variation", "program": "dft", "known_error": "On insulators with first-row d³ or high-spin d⁵ ions in our tests, it missed the measured anisotropy by up to 0.35 meV per magnetic atom. On eight of those in the DFT code, second variation missed by up to 0.13 meV, which was half of that crystal's measured value, and gave the wrong sign for one with a tiny anisotropy. r²SCAN has no unique form for spins that can tilt. On 60 random magnets with small cells, in the DFT code but with older PAW data and coarser k-meshes, the spin–orbit part in its multicollinear form, which we trust less, differed from the projected form's by a median of 21%, and had the other sign for 6. In the projected form, second variation came within 10% of self-consistent runs for 56 of the 58 of those that had both."}, "notes": ["The anisotropy is for 0 K, and includes the dipolar energy.", "The remaining notes are on the crystal's structure and ground state.", "r²SCAN can choose the wrong magnetic order, or give one to a crystal that really has none."], "caution": "Some of these results are doubtful; see the notes after them.", "values": {"anisotropy_constant_MJ_per_m3": -0.016, "anisotropy_energy_meV_per_magnetic_atom": -0.033, "easy_plane_at_right_angles_to": "c", "direction_is_clear_of_the_known_error": false}, "structure": {"cell": {"a": 6.757, "c": 8.212}, "sites": [["K", "1a", 0, 0, 0], ["Ag", "3k", 0.8263, 0.1737, 0.5], ["Mn", "1c", "1/3", "2/3", 0], ["C", "6l", 0.3398, 0.0166, 0.2857], ["N", "6l", 0.0756, 0.4066, 0.1643]], "relaxed_in": "r²SCAN", "starting_structure": "a measured one from the Crystallography Open Database"}, "ground_state": {"method": "r²SCAN", "program": "dft", "energy_above_hull_meV_per_atom": 298, "magnetic_order": "antiferromagnetic"}, "notes_on_the_results": {"notes": ["In the calculated order, spins are parallel out to 6.76 Å, and opposed in all of the Mn–Mn pairs at 8.21 Å and in all at 10.63 Å. The real crystal's pattern can be another.", "Spin–orbit coupling is added to the collinear state by second variation. In r²SCAN the spin moments within atomic spheres are Mn ±4.22 μB. Without spin–orbit coupling, and on a rough k-mesh, the gap is about 2.0 eV.", "The spins come out lying in the plane at right angles to c. Along c they cost 0.0326 meV per magnetic atom more, so K = −0.0161 MJ/m³. K is less than semilocal functionals usually miss by in an insulator, so which direction is easier isn't settled.", "In meV per magnetic atom, the energy along [1 −1 0] less that along c is made of +0.0014 from spin–orbit coupling in second variation and −0.0341 from the dipolar fields between the atoms (without a sample's shape). Half the change in each element's spin–orbit energy is K −0.0001, Ag +0.0045, Mn −0.0068, C +0.0039, N −0.0003. That splits what two elements cause together equally between them, and would add up to the first part if second order were exact.", "Orbital moments projected on orthogonalised (Löwdin) atomic orbitals are all under 0.002 μB.", "The dipolar part is summed over the spin density of the run without spin–orbit coupling. It leaves out each atom's field on itself, taking an atom to be all the points that lie nearest to it. With touching spheres as the atoms, it would be −0.0370 meV per magnetic atom, in place of −0.0341.", "In its projected form, r²SCAN sees the spin density only along the direction that is being tested, so a tilt of the spins away from that direction has no exchange field.", "The finest k-mesh has 256 points, with a smearing of 0.05 eV. The directions are compared by their free energies at that smearing. The PAW data and the cutoff, of 561 eV, are the defaults of the DFT code.", "The remaining notes are on the crystal's structure and ground state.", "Without a U, the gap in r²SCAN of a compound with moments on an open d shell can be several times too narrow."]}, "run_times": {"this_property": ["r²SCAN single point (34 atoms, 32 k-points, spin-polarised): 37 s on 8 vCPUs (Intel Xeon).", "NumPy and SciPy, dipolar sum over the spin density: 36 s on 8 vCPUs (Intel Xeon).", "r²SCAN single point with force-theorem magnetic anisotropy, continued from the converged state, 2 runs (34 atoms, 32 k-points, spin-polarised): 89 s and 4.4 min (256-point k-mesh for the non-self-consistent bands) on 8 vCPUs (Intel Xeon).", "Together these used 57 vCPU-minutes."]}}